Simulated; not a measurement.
{"formula": "ZnGa2Se4", "space_group": "I-4", "property": "the band gap in LAK, TASK, mTASK or HLE17, semilocal stand-ins for a hybrid", "method": {"name": "a meta-GGA made for gaps, starting from the crystal as relaxed in r²SCAN", "program": "VASP 6.6.1", "settings": {"functional": "mTASK"}, "run_in": "mTASK", "in_general": "Each meta-GGA is self-consistent on the ground state's structure and magnetic order, without spin–orbit coupling. Against measured gaps, our mean signed errors for s–p semiconductors and for insulators over 4.5 eV were: TASK +0.1 and −0.5 eV, mTASK +0.4 and +0.5, LAK −0.2 and −2.4, HLE17 −0.3 and −1.7, and r²SCAN −0.6 and −2.5. All were low for oxides with empty d shells, and TASK averaged −0.7 in oxides and fluorides. VASP gives the levels, and our own scripts find the band edges. Any check in GPAW calls Libxc through a wrapper of our own for LAK and HLE17, and makes some of its PAW files afresh."}, "values": {"band_gap_in_mTASK_in_eV": 3.0, "excess_of_the_least_direct_gap_over_the_band_gap_in_mTASK_in_eV": 0}, "structure": {"cell": {"a": 5.569, "c": 10.929}, "sites": [["Zn", "2a", 0, 0, 0], ["Ga", "2b", 0, 0, 0.5], ["Ga", "2c", 0, 0.5, 0.25], ["Se", "8g", 0.2362, 0.257, 0.6322]], "relaxed_in": "r²SCAN", "starting_structure": "a calculated one from the Materials Project"}, "notes_on_the_results": {"notes": ["Band gap in mTASK, by VASP, on the structure that r²SCAN gave: 3.00 eV, direct, at Γ.", "Band gap in r²SCAN itself, by our DFT code in the ground state: 2.04 eV, direct, at Γ."]}, "run_times": {"this_calculation": ["VASP, mTASK ground state and band-edge search (7 atoms, 4×4×4 k-mesh): 80 s on 16 vCPUs (Intel Xeon)."]}}